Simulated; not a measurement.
{"formula": "Bi2OSe2", "space_group": "Cmc2_1", "property": "infrared spectrum", "method": {"name": "r²SCAN+rVV10, from the harmonic vibrations at Γ and the Born charges, with the response to a field in r²SCAN", "program": "dft", "known_error": "In our tests of r²SCAN on 200 measured infrared and Raman lines of 41 crystals, half of the frequencies were within 1.6% and nine in ten within 7%, soft ones worst, but no intensity was compared with a measurement."}, "notes": ["By symmetry, the optical modes are 5A2, seen in Raman spectra alone; and 9A1 + 4B1 + 9B2, seen in both Raman and infrared spectra.", "Only a few kinds of bond are examined in naming a mode's motion, so it may also stretch others.", "The lines are at their harmonic, transverse frequencies. Stability away from Γ wasn't calculated. Intensities are areas, averaged over directions and for a mole of the formula as it's written. A relative one has the largest as 100, and is null where symmetry forbids the line. Brackets give the direction of the field that is absorbed. Only the main shares of the kinetic energy are given.", "r²SCAN can greatly overstate the polar distortion of a salt of Pb or Bi, and the frequencies and the static permittivity may then be well off.", "The remaining notes are on the crystal's structure and ground state.", "Without spin–orbit coupling, the gap in r²SCAN+rVV10 of a compound of Pb, Bi or Po can be far wider than the real one, as it is in PbTe and Bi₂Te₃.", "With spin–orbit coupling a gap in r²SCAN+rVV10 is usually too narrow, so it needn't be nearer the real one than the gap without."], "caution": "Some of these results are doubtful; see the notes after them.", "values": {"infrared_active_lines": 22, "strongest_line_cm-1": 289, "its_intensity_km_per_mol": 1263, "total_intensity_km_per_mol": 5077, "highest_polar_longitudinal_frequency_cm-1": 483, "lines": [{"frequency_cm-1": 33, "symmetry": "A2", "relative_intensity": null, "raman_active": true, "kinetic_energy": "Bi 99%"}, {"frequency_cm-1": 38, "symmetry": "A1 (∥ c)", "relative_intensity": 0, "raman_active": true, "kinetic_energy": "Bi 83%, Se 17%"}, {"frequency_cm-1": 40, "symmetry": "B2 (∥ b)", "relative_intensity": 4, "raman_active": true, "kinetic_energy": "Bi 68%, Se 27%"}, {"frequency_cm-1": 52, "symmetry": "A2", "relative_intensity": null, "raman_active": true, "kinetic_energy": "Bi 89%"}, {"frequency_cm-1": 52, "symmetry": "B1 (∥ a)", "relative_intensity": 16, "raman_active": true, "kinetic_energy": "Bi 85%"}, {"frequency_cm-1": 71, "symmetry": "B2 (∥ b)", "relative_intensity": 5, "raman_active": true, "kinetic_energy": "Bi 63%, Se 37%"}, {"frequency_cm-1": 77, "symmetry": "B1 (∥ a)", "relative_intensity": 70, "raman_active": true, "kinetic_energy": "Se 61%, Bi 36%"}, {"frequency_cm-1": 82, "symmetry": "A1 (∥ c)", "relative_intensity": 8, "raman_active": true, "kinetic_energy": "Bi 83%"}, {"frequency_cm-1": 98, "symmetry": "A1 (∥ c)", "relative_intensity": 0, "raman_active": true, "kinetic_energy": "Se 65%, Bi 35%"}, {"frequency_cm-1": 100, "symmetry": "B2 (∥ b)", "relative_intensity": 0, "raman_active": true, "kinetic_energy": "Se 53%, Bi 47%"}, {"frequency_cm-1": 101, "symmetry": "A2", "relative_intensity": null, "raman_active": true, "kinetic_energy": "Se 98%"}, {"frequency_cm-1": 103, "symmetry": "A1 (∥ c)", "relative_intensity": 0, "raman_active": true, "kinetic_energy": "Bi 63%, Se 36%"}, {"frequency_cm-1": 110, "symmetry": "B2 (∥ b)", "relative_intensity": 45, "raman_active": true, "kinetic_energy": "Se 62%, Bi 34%"}, {"frequency_cm-1": 124, "symmetry": "A1 (∥ c)", "relative_intensity": 27, "raman_active": true, "kinetic_energy": "Se 68%, Bi 28%"}, {"frequency_cm-1": 134, "symmetry": "B1 (∥ a)", "relative_intensity": 3, "raman_active": true, "kinetic_energy": "Se 92%"}, {"frequency_cm-1": 135, "symmetry": "B2 (∥ b)", "relative_intensity": 0, "raman_active": true, "kinetic_energy": "Bi 82%, Se 16%"}, {"frequency_cm-1": 136, "symmetry": "A2", "relative_intensity": null, "raman_active": true, "kinetic_energy": "Se 90%"}, {"frequency_cm-1": 140, "symmetry": "A1 (∥ c)", "relative_intensity": 4, "raman_active": true, "kinetic_energy": "Se 90%"}, {"frequency_cm-1": 161, "symmetry": "A1 (∥ c)", "relative_intensity": 1, "raman_active": true, "kinetic_energy": "Se 79%, Bi 20%"}, {"frequency_cm-1": 162, "symmetry": "B2 (∥ b)", "relative_intensity": 5, "raman_active": true, "kinetic_energy": "Se 89%"}, {"frequency_cm-1": 175, "symmetry": "B2 (∥ b)", "relative_intensity": 0, "raman_active": true, "kinetic_energy": "Se 79%, Bi 19%"}, {"frequency_cm-1": 254, "symmetry": "A1 (∥ c)", "relative_intensity": 7, "raman_active": true, "kinetic_energy": "O 89%"}, {"frequency_cm-1": 256, "symmetry": "B2 (∥ b)", "relative_intensity": 12, "raman_active": true, "kinetic_energy": "O 85%"}, {"frequency_cm-1": 289, "symmetry": "B1 (∥ a)", "relative_intensity": 100, "raman_active": true, "kinetic_energy": "O 94%", "motion": "stretches Bi–O"}, {"frequency_cm-1": 305, "symmetry": "A2", "relative_intensity": null, "raman_active": true, "kinetic_energy": "O 99%", "motion": "stretches Bi–O"}, {"frequency_cm-1": 441, "symmetry": "A1 (∥ c)", "relative_intensity": 71, "raman_active": true, "kinetic_energy": "O 95%", "motion": "stretches Bi–O"}, {"frequency_cm-1": 464, "symmetry": "B2 (∥ b)", "relative_intensity": 23, "raman_active": true, "kinetic_energy": "O 97%", "motion": "stretches Bi–O"}]}, "structure": {"cell": {"a": 3.993, "b": 15.716, "c": 7.801}, "sites": [["Bi", "4a", 0, 0.0568, 0], ["Bi", "4a", 0, 0.3316, 0.1551], ["O", "4a", 0, 0.1012, 0.7345], ["Se", "4a", 0, 0.2946, 0.5158], ["Se", "4a", 0, 0.4493, 0.8673]], "relaxed_in": "r²SCAN+rVV10", "starting_structure": "a calculated one from the Alexandria database"}, "ground_state": {"method": "r²SCAN+rVV10", "program": "dft", "energy_above_hull_meV_per_atom": 70, "magnetic_order": "none"}, "notes_on_the_results": {"notes": ["The Born charges, as means over directions and each element's atoms, are 5.39 for Bi, −4.02 for O and −3.38 for Se. A line's dipole needn't follow from the mean Born charges, since their principal values run from 3.70 to 6.46 for Bi, from −5.17 to −2.10 for O and from −5.14 to −1.86 for Se.", "Spin–orbit coupling more than halves the gap in r²SCAN+rVV10, so these values, which leave it out, may be far off.", "The remaining notes are on the crystal's structure and ground state.", "Another structure of this formula, one from the Materials Project in space group P4/nmm, lies 37 meV per atom below the crystal."]}, "run_times": {"this_property": ["r²SCAN+rVV10 finite-difference Γ-point phonons with their ground state (10 atoms, 120 k-points): 2.1 min on 16 vCPUs (AMD EPYC).", "r²SCAN DFPT permittivity and Born charges with their ground state (10 atoms, 120 k-points, 300-point k-mesh for the density and further k-points of its own for the field's response): 99 s on 16 vCPUs (AMD EPYC).", "Together these used 60 vCPU-minutes."]}}